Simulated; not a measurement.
{"formula": "Ti6InSb", "space_group": "Pm-3", "property": "plasma frequency and Fermi velocity", "method": {"name": "r²SCAN", "program": "The DFT code and BoltzTraP2 26.3.1", "known_error": "In our tests on 28 metals, its plasma frequencies missed the measured ones by 13% in the median and were mostly too high, most of all in the magnets Fe and FeSn, at 1.7 and 2.6 times the measured."}, "notes": ["BoltzTraP2 interpolated the bands from 90 irreducible k-points. The sums over the Fermi surface are at 300 K, without spin–orbit coupling. The plasma frequency is Drude's, unscreened. All electrons are taken to have one mean free path λ, which isn't calculated. Correlations that make electrons heavier are left out.", "These are the figures of the magnetic order that is given, and can change much with that order.", "The remaining notes are on the crystal's structure and ground state.", "r²SCAN can give a metal moments that are too large, or that the real one lacks, and can choose the wrong order."], "values": {"plasma_frequency_eV": 2.76, "rms_fermi_velocity_1e5_m_per_s": 2.85, "resistivity_times_mean_free_path_1e-16_ohm_m2": 19.4, "spin_polarisation_of_current_percent": 18}, "structure": {"cell": {"a": 5.265}, "sites": [["Ti", "6f", 0.2491, 0, 0.5], ["In", "1a", 0, 0, 0], ["Sb", "1b", 0.5, 0.5, 0.5]], "relaxed_in": "r²SCAN", "starting_structure": "a calculated one from the Open Quantum Materials Database"}, "ground_state": {"method": "r²SCAN", "program": "dft", "energy_above_hull_meV_per_atom": 1, "magnetic_order": "ferromagnetic"}, "notes_on_the_results": {"notes": ["The mean plasma frequency is 2.12 eV for the majority spin and 1.76 eV for the minority spin, which add in squares. In these sums the two spins have 0.32 and 0.34 states per eV and atom, with root-mean-square velocities of 3.14 and 2.54 × 10⁵ m/s. With one relaxation time, the current's spin polarisation is 18%, in favour of the majority spin."]}, "run_times": {"this_property": ["r²SCAN single point with band energies, 3 runs (8 atoms, 864 k-points, spin-polarised): from 16 s (bands at 90 k-points) to 27 s (bands at 320 k-points) on 16 vCPUs (AMD EPYC), summing to 60 s.", "BoltzTraP2, band interpolation and Boltzmann transport, 2 runs (8 atoms): 4 s (14 bands, 38 irreducible k-points) and 5 s (17 bands, 90 irreducible k-points) on 4 vCPUs (AMD EPYC).", "Together these used 17 vCPU-minutes."]}}